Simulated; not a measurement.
{"formula": "Sr2ZnPdO5", "space_group": "Cmc2_1", "property": "point defect", "of": {"defect": "Zn on Sr's site", "site": ["Sr", "4a", 0, 0.0998, 0]}, "method": {"name": "HSE06 supercell at one k-point, with the atoms held where r²SCAN left them after a search in PBEsol, and corrected for its size", "program": "VASP 6.6.1, with our DFT code for the band gap and the permittivities, and pydefect 0.10.1 for the correction"}, "notes": ["An electron that might trap itself beside it wasn't sought. This Zn has no valence electron left to give once the defect's charge is 0, so at +2 the further holes are on the host's atoms. Only the nearest neighbours are listed, so longer bonds may be left out.", "The remaining notes are on the crystal's structure and ground state.", "The gap of an oxide of Zn, Cd, In or tetravalent Sn in r²SCAN is often half the real one."], "caution": "Some of these results are doubtful; see the notes after them.", "structure": {"cell": {"a": 3.28, "b": 14.184, "c": 10.296}, "sites": [["Sr", "4a", 0, 0.0998, 0], ["Sr", "4a", 0, 0.1297, 0.3717], ["Zn", "4a", 0, 0.4496, 0.2193], ["Pd", "4a", 0, 0.2174, 0.6521], ["O", "4a", 0, 0.0723, 0.6232], ["O", "4a", 0, 0.2745, 0.0289], ["O", "4a", 0, 0.2989, 0.2735], ["O", "4a", 0, 0.358, 0.678], ["O", "4a", 0, 0.4989, 0.3881]], "relaxed_in": "r²SCAN", "starting_structure": "a calculated one from the Alexandria database"}, "values": {"host_band_gap_eV": 1.92, "stable_charges": [2, 0], "transition_levels": [{"charges": "+2/0", "above_valence_band_eV": 0.34, "below_conduction_band_eV": 1.57}]}, "ground_state": {"method": "r²SCAN", "program": "our DFT code", "energy_above_hull_meV_per_atom": 63, "magnetic_order": "none"}, "notes_on_the_results": {"notes": ["Charges from +2 to −2 were calculated, in a supercell of 90 atoms whose images lie 10.3 Å apart. There, at one mean-value k-point, away from Γ, VASP relaxed 18 defect structures with PBEsol, and then, with r²SCAN, the best at each charge that the defect held. A relaxation stops, often at its first step in the second functional, once it is predicted to gain under 4 meV more in the first or 8 meV in the second, and that gain is counted. One that runs out of steps may have up to 50 meV left. The size correction (after Kumagai and Oba) uses a static permittivity of 12.5 to 17.6 by axis. Of two sites it is on the one that is lowest at a charge of 0, by 0.43 eV in PBEsol. Its other charges were started only there, and on another site its levels may differ.", "VASP then ran HSE06 on three of the defect's structures and on the perfect cell, with the atoms held. Those are the states that were stable in r²SCAN or might become so, and the hybrid hasn't tested any other charge. The valence-band top is the perfect cell's highest level, moved by r²SCAN's step from its k-point to the true top, and the gap of 1.9 eV is HSE06's by our DFT code.", "As the Fermi level rises through the gap, the defect's charge goes from +2 to 0. (+2/0) lies 0.34 eV above the valence-band top and 1.57 eV below the conduction-band bottom. It takes more than one electron at once (negative U), and there the charge +1 lies 0.19 eV higher. No negative state was found to be stable in the gap.", "Counting from the valence-band top, the study from r²SCAN's energies, in the same gap, has (+2/0) at 0.32 eV.", "At a charge of 0, it has 5 O at 2.11 to 2.27 Å, where Sr had 6 O at 2.44 to 2.75 Å (of which 1 O is now 2.76 Å away), and lies 0.5 Å off the site. At a charge of +2, it has 5 O at 1.99 to 2.21 Å, where Sr had 6 O at 2.44 to 2.75 Å (of which 1 O is now 2.96 Å away), and lies 0.7 Å off the site, and 2 O atoms have moved 1.0 Å towards the defect's site, and two O have formed a bond of 1.55 Å.", "At a charge of +2, HSE06 leaves a force of 1.0 eV/Å, net of any in the perfect cell, on an atom, so that state might gain up to some tenths of an eV by relaxing.", "Not every starting structure settled in the search for a distortion that traps a hole at a charge of 0, so a lower state at a charge of +1 may have been missed."], "on_the_method": {"known_error": "This sort of defect wasn't checked systematically, but donors' levels deeper than 0.1 eV were 0.3 eV from measured ones on average, and anion vacancies' 0.5 eV."}}, "run_times": {"this_property": ["Our DFT code, r²SCAN single point (18 atoms, 81 k-points): 49 s on 4 vCPUs (Intel Xeon).", "Our DFT code, HSE06 single point with band energies (18 atoms, 80 k-points, bands at 4 k-points): 2.2 min on 16 vCPUs (AMD EPYC).", "Our DFT code, r²SCAN single point with band energies (18 atoms, 80 k-points, bands at 4 k-points): 23 s on 4 vCPUs (Intel Xeon).", "Our DFT code, r²SCAN DFPT Γ-point phonons, permittivity and Born charges with their ground state (18 atoms, 120 k-points, further k-points of its own for the field's response): 76 s on 16 vCPUs (AMD EPYC).", "pydefect, finite-size charge corrections, 24 runs: 2 to 5 s each on 4 vCPUs (AMD EPYC), summing to 59 s.", "Its runs, timed or not, include those on the perfect crystal, and the semilocal search for the defect's structures."]}}